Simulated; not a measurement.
{"formula": "Cs3Ga2F9", "space_group": "P6_3/mmc", "property": "Bader charges", "method": {"name": "r²SCAN, with Bader's analysis of the density", "program": "our DFT code", "known_error": "In our tests on over 100 crystals, our DFT code's and VASP's mean charges of an element differed by 0.01 e in the median, and by about 0.3 e at most, in perchlorates, where our DFT code's match a calculation with all the electrons."}, "notes": ["A Bader charge is not an oxidation state: in a salt it's usually smaller, and in an alloy it also counts how the atoms share the space.", "Our own script averages the atoms' charges, and gives any maximum of the density on a bond between two like atoms of a non-metal or metalloid to those atoms.", "The remaining notes are on the crystal's structure and ground state.", "The gap of a halide in r²SCAN is typically 25 to 35% too narrow, by our tests."], "structure": {"cell": {"a": 6.309, "c": 14.702}, "sites": [["Cs", "2c", "1/3", "2/3", 0.25], ["Cs", "4f", "1/3", "2/3", 0.5665], ["Ga", "4e", 0, 0, 0.1533], ["F", "6h", 0.8695, 0.739, 0.25], ["F", "12k", 0.1481, 0.2962, 0.0955]], "relaxed_in": "r²SCAN", "starting_structure": "a calculated one from the Materials Cloud three-dimensional crystals database, as copied in the data set Massive Atomic Diversity"}, "values": {"mean_charges_e": {"Cs": 0.94, "Ga": 2.16, "F": -0.79}, "mean_basin_volumes_Å3": {"Cs": 33.9, "Ga": 6.8, "F": 15.3}}, "ground_state": {"method": "r²SCAN", "program": "our DFT code", "energy_above_hull_meV_per_atom": 0, "magnetic_order": "none"}, "run_times": {"this_property": ["Our DFT code, r²SCAN single point with Bader charges (28 atoms, 108 k-points): 48 s on 4 vCPUs (AMD EPYC)."]}}